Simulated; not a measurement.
{"formula": "Mn6RuPt", "space_group": "P4/mmm", "property": "relaxed structure and formation energy", "method": {"name": "r²SCAN", "program": "dft", "known_error": "On magnetic metals in our tests, it missed measured formation enthalpies by 0.08 eV per atom and volumes by 2% on average. Its competing phases and elements may have used any of our builds. Put on one zero, their energies agreed within 0.13 meV per atom in nine of ten, but about one magnetic run in fifty ended in another state."}, "notes": ["A learned potential took the relaxation's first steps, and DFT finished it. No distortion of lower symmetry was looked for, except any that an order of spins or orbitals brings, so the crystal may be unstable against one.", "The values with spin–orbit coupling rest on a further run, with no atom moved and the spins started along c. All the others leave it out.", "The hull is built from a list of measured and predicted phases of these elements, in the same method. Most of those were relaxed by a learned potential and then loosely by DFT, which in a few left the potential's cell as it was.", "In our tests the cohesive energies of 22 transition metals missed by 0.4 eV per atom on average, and a compound carries its elements' errors in proportion.", "The states at the Fermi level are averaged over about 0.1 eV.", "A label such as Mn1 counts that element's sites, in the structure's order.", "The formation energy is relative to antiferromagnetic δ-Mn (lower in r²SCAN than its usual form), hcp Ru and fcc Pt.", "Our list of phases has no other structure of this formula, so none was compared.", "r²SCAN can give a metal moments that are too large, or that the real one lacks, and can choose the wrong order.", "r²SCAN's large moments on Mn made several metals' volumes over 5% too large in our tests."], "caution": "Some of these results are doubtful; see the notes after them.", "structure": {"cell": {"a": 3.815, "c": 7.765}, "sites": [["Mn", "1a", 0, 0, 0], ["Mn", "1b", 0, 0, 0.5], ["Mn", "4i", 0, 0.5, 0.2459], ["Ru", "1c", 0.5, 0.5, 0], ["Pt", "1d", 0.5, 0.5, 0.5]], "relaxed_in": "r²SCAN", "before_relaxation": {"source": "a calculated one from the Alexandria database", "space_group": "P4/mmm", "cell": {"a": 3.708, "c": 7.409}, "sites": [["Mn", "1a", 0, 0, 0], ["Mn", "1b", 0, 0, 0.5], ["Mn", "4i", 0, 0.5, 0.2445], ["Ru", "1c", 0.5, 0.5, 0], ["Pt", "1d", 0.5, 0.5, 0.5]]}}, "values": {"formation_energy_eV_per_atom": -0.306, "energy_above_hull_meV_per_atom": 9, "cohesive_energy_eV_per_atom": 4.22, "band_gap_eV": 0.0, "states_at_fermi_level_per_eV_per_atom": 0.41, "unenhanced_sommerfeld_coefficient_mJ_per_K2_per_mol_of_atoms": 0.97, "density_g_per_cm3": 9.2, "volume_Å3_per_atom": 14.13, "magnetic_order": "ferrimagnetic", "kind_of_order_is_decided_in_this_method": true, "net_moment_μB_per_formula_unit": 7.55, "formation_energy_with_spin_orbit_eV_per_atom": -0.302, "band_gap_with_spin_orbit_eV": 0.0, "states_at_fermi_level_with_spin_orbit_per_eV_per_atom": 0.41, "dimensions_of_bonding": 3, "is_polar": false, "nearest_neighbours_Å": {"Mn–Mn": 2.7, "Mn–Pt": 2.7, "Mn–Ru": 2.7}, "neighbours": {"Mn1": "4 Ru at 2.70 Å and 8 Mn at 2.70 Å [cuboctahedron]", "Mn2": "4 Pt at 2.70 Å and 8 Mn at 2.74 Å [cuboctahedron]", "Mn3": "8 Mn (6 at 2.70 and 2 at 2.74 Å), 2 Ru at 2.70 Å and 2 Pt at 2.74 Å [cuboctahedron]", "Ru": "12 Mn at 2.70 Å [cuboctahedron]", "Pt": "12 Mn (4 at 2.70 and 8 at 2.74 Å) [cuboctahedron]"}, "shortest_distances_of_other_pairs_Å": {"Ru–Ru": 3.81, "Pt–Pt": 3.81, "Ru–Pt": 3.88}, "lowest_mixture_of_other_formulas": [{"formula": "Mn3Pt", "space_group": "I4/mmm", "share_of_atoms": 0.5, "formation_energy_eV_per_atom": -0.479, "structure_is_by_analogy": true}, {"formula": "Mn3Ru", "space_group": "P4/mmm", "share_of_atoms": 0.5, "formation_energy_eV_per_atom": -0.151, "structure_is_from": "our own calculations"}], "energy_above_that_mixture_meV_per_atom": 9}, "notes_on_the_results": {"notes": ["A non-collinear magnetic order, of which none was calculated, is likely to be lower.", "In its magnetic order, a distortion strains the crystal by up to 1.8%, which is averaged out in the structure that is given."]}, "run_times": {"relaxation_and_ground_state": ["The learned potential PET-OMat, first guess at the structure, which DFT may not use (8 atoms): 14 s on 4 vCPUs (AMD EPYC).", "r²SCAN single point (8 atoms, 100 k-points, spin-polarised): 17 s on 4 vCPUs (AMD EPYC).", "r²SCAN relaxation, 13 runs (spin-polarised): from 8 s (8 atoms, 384 k-points, 4 steps) to 30 s (16 atoms, 196 k-points, 6 steps) on 16 vCPUs (AMD EPYC), summing to 3.8 min.", "r²SCAN single point, 27 runs (8 atoms, spin-polarised): from 12 s to 35 s (both of those: 384 k-points, light settings) on 4 vCPUs (AMD EPYC), summing to 10 min.", "r²SCAN single point, 15 runs (spin-polarised): from 14 s (16 atoms, 192 k-points, light settings) to 32 s (16 atoms, 392 k-points) on 16 vCPUs (AMD EPYC), summing to 5.0 min.", "r²SCAN single point with band energies (8 atoms, 800 k-points, bands at 304 k-points, spin-polarised): 21 s on 16 vCPUs (AMD EPYC).", "r²SCAN single point with density of states (8 atoms, 160 k-points, 1,280-point k-mesh for the density of states, spin-polarised): 15 s on 16 vCPUs (AMD EPYC).", "r²SCAN+SOC single point with density of states (8 atoms, 160 k-points, 1,280-point k-mesh for the density of states): 36 s on 16 vCPUs (AMD EPYC).", "Together these used 3.4 vCPU-hours."]}}